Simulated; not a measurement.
{"property": "adsorption energy", "adsorbate": "AsH3", "adsorbate_name": "arsine", "adsorbate_formula": "H3As", "surface": "TiN(111), with a full layer of O in the places of the next N, and H on one O in three", "series": ["Adsorption of the hydrides of Ge, As, Se and Br on TiN(111), with a full layer of O in the places of the next N, and H on one O in three, changing the element", "Adsorption of the hydrides of group 15 on TiN(111), with a full layer of O in the places of the next N, and H on one O in three, changing the element", "Adsorption of AsH3 on the metals, nitrides and oxides that meet in selective deposition, changing the surface", "Adsorption of AsH3 on TiN(111), changing how the surface is ended"], "definition": "The energy of the slab with one adsorbate, less those of the relaxed clean slab and the free adsorbate, so that a negative one means binding. It has no zero-point, thermal or spin–orbit term.", "method": "Plane-wave PAW DFT, with a dipole correction and Gaussian smearing of 0.2 eV, extrapolated to none. r²SCAN+rVV10 relaxed the slabs at a cutoff of 570 eV with a shifted 2×2 mesh, and their energies are single points with a shifted 3×3 mesh. rev-vdW-DF2 and vdW-DF2 each relaxed the lowest structure and its references again, with no search of its own (so a looser form may be lower in it) and with the slab scaled to its own lattice, at 510 eV (570 for vdW-DF2). The free adsorbate is in a box, at Γ with 0.01 eV of smearing. The DFT code's cutoffs are the middle of a smooth edge, and its single points have its search for lower electronic states. The slab's runs have no spin.", "slab": "The slab was cut from the bulk crystal, with 7 atomic layers, of which 4 are Ti. The lowest 3 are held at the bulk's places. A held layer of O covers its back. Its cell has 48 Ti, 36 N, 24 O and 4 H, and one adsorbate on one side, which is 1.08 per nm².", "search": "The learned potential PET-MAD with D3 and another learned potential proposed poses from 208 starts and 48 further moves. DFT took a few steps in 10 trials, and went on to relax 4. The search was for the whole molecule, and didn't look for its reactions, whose products may lie much lower. Starts were put in contact, so a barrier may lie between the gas and a structure here.", "known_errors": "This sort of face wasn't checked against measurements. On others r²SCAN+rVV10 mostly bound small adsorbates too strongly, with mean errors of 23% for atoms, radicals and CO on bare metals, 31% for other molecules there and 41% on bare conducting compounds. Against the RPA on its own structures, on Cu, Ru, Mo and TiN, r²SCAN+rVV10 bound molecules more strongly by 0.42 eV on average (44%, in 38 cases), and atoms and radicals by 0.45 eV (12%, in 17). rev-vdW-DF2 did so by 21% and 13%. In 70 random cases, two searches that were at least as thorough as this one differed by over 0.05 eV in five (by up to 1.2 eV, or about 50%), and in a sixth only one of them found a minimum with the molecule whole. So a lower structure is missed in a few per cent or more. In 25 cases, 1.3 to 2 times the area moved the energy by 0.02 eV on average (1%), and 0.19 at most. On ten metallic faces two more held layers moved CO's and O's energies by 0.06 eV on average (2%), and by 0.13 at most.", "notes": ["The full, ordered layer is an idealised ending."], "adsorption_energy_eV": {"r²SCAN+rVV10": -0.34, "rev-vdW-DF2": -0.31, "vdW-DF2": -0.31}, "agreement": "The 3 functionals agree on the sign. They span 0.03 eV, or 9% of r²SCAN+rVV10's value.", "in_r²SCAN+rVV10": {"geometry": {"about": "A bond here is a distance within 0.4 Å of the sum of two covalent radii, or 0.3 Å with H.", "binding": "No atom of it is within bonding distance of the surface, and it has no ordinary hydrogen bond.", "pair_that_comes_nearest_to_a_bond_ang": {"adsorbate As to surface H": 2.54}, "height_of_its_lowest_As_over_the_outermost_O_ang": 2.83, "its_most_changed_bonds_free_and_adsorbed_ang": {"As–H": [[1.516, 1.51], [1.516, 1.51], [1.516, 1.519]]}, "largest_move_in_the_slab_but_for_H_ang": {"Ti": 0.01}, "shortest_distance_to_its_periodic_images_ang": 8.2}, "parts_of_the_energy_eV": {"straining_the_slab": 0.01, "straining_the_adsorbate": 0.01, "joining_the_two_in_those_shapes": -0.36}, "rVV10's_term_within_the_whole_eV": -0.17, "bader_charges_e": {"net_on_the_adsorbate's_atoms": 0.04}, "dipole_of_the_free_adsorbate_debye": 0.24, "work_function_clean_and_covered_eV": [3.53, 3.52], "vibrations": {"about": "Harmonic and unscaled. The slab is fixed. Modes against the surface are rough, and those under 100 cm⁻¹ aren't listed.", "free_per_cm": [2204, 2204, 2187, 1021, 1020, 929], "adsorbed_per_cm": [2230, 2218, 2179, 1015, 1006, 910, 227, 179, 121], "change_of_zero_point_energy_on_adsorption_eV": 0.04}, "other_relaxed_structures": [{"binding": "No atom of it is within bonding distance of the surface, and it has no ordinary hydrogen bond.", "energy_from_the_same_zero_eV": -0.31}], "structure": {"about": "In Å, from the slab's nearest atom, with z along the outward normal.", "cell_ang": [[10.347, 0.0, 0.0], [-5.174, 8.961, 0.0], [0.0, 0.0, 27.0]], "adsorbate": ["As -1.39 -1.14 1.81", "H -1.29 -1.33 3.31", "H -2.88 -0.92 1.85", "H -1.51 -2.62 1.54"], "nearest_atoms_of_the_slab": ["H 0.00 0.00 0.00", "H -2.50 -4.43 0.01", "O -2.49 -1.43 -1.06", "H -5.09 0.06 0.01", "O 0.09 -2.92 -1.06", "O -2.49 -4.42 -0.95", "O 0.09 0.06 -0.96", "Ti -1.58 -2.85 -2.08", "O -5.08 0.06 -0.95", "O -2.49 1.56 -1.06"]}}, "as_the_other_functionals_relaxed_it": {"rev-vdW-DF2": {"lattice_longer_by_percent": 0.1, "distance_from_its_As_to_H_ang": 2.54}, "vdW-DF2": {"lattice_longer_by_percent": 2.5, "distance_from_its_As_to_H_ang": 2.81}}, "orbital_levels_from_the_vacuum_eV": {"about": "An empty level within 1.2 eV of the vacuum is left out.", "r²SCAN+rVV10": {"free_adsorbate": {"highest_filled": -7.06}}}, "runs_below": "They are those on the slab with its adsorbate, and any that ran out of memory. The references' had like inputs, and are left out with their warnings. The first steps were stopped after six on purpose, which the DFT code can call a failure.", "run_times": ["relaxations with a learned potential, and not DFT (116 atoms): 12 s on one shared H100.", "search for poses with the learned potential PET-MAD-S 1.6.0 and D3 (116 atoms): 970 s on 16 vCPUs (AMD EPYC).", "r²SCAN+rVV10 first steps from several poses in the DFT code, 3 runs (116 atoms): 280 to 674 s each on 8 vCPUs (AMD EPYC).", "r²SCAN+rVV10 relaxation, 3 runs (116 atoms): 115 to 426 s each on 8 vCPUs (Intel Xeon).", "r²SCAN+rVV10 forces at displaced structures, for vibrations, in the DFT code (116 atoms): 1,194 s on 8 vCPUs (AMD EPYC).", "r²SCAN+rVV10 single point, 3 runs (116 atoms): 445 to 487 s each on 8 vCPUs (AMD EPYC, Intel Xeon).", "rev-vdW-DF2 relaxation (116 atoms): 402 s on 8 vCPUs (Intel Xeon).", "rev-vdW-DF2 single point (116 atoms): 367 s on 8 vCPUs (Intel Xeon).", "vdW-DF2 relaxation (116 atoms): 793 s on 8 vCPUs (Intel Xeon).", "vdW-DF2 single point (116 atoms): 212 s on 8 vCPUs (Intel Xeon)."]}